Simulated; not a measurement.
{"formula": "Sr3CoN3", "space_group": "P6_3/m", "property": "infrared spectrum", "method": {"name": "r²SCAN+U (U = 2.3 eV on Co), from the harmonic vibrations at Γ and the Born charges, with those charges from Berry phases, and with the electronic permittivity in HSE06", "program": "dft", "known_error": "In our tests of r²SCAN on 200 measured infrared and Raman lines of 41 crystals, half of the frequencies were within 1.6% and nine in ten within 7%, soft ones worst, but no intensity was compared with a measurement; none of those tests was on a magnet or was in r²SCAN+U."}, "notes": ["By symmetry, the optical modes are 4Ag + 2E1g + 5E2g, seen in Raman spectra alone; 2Au + 4E1u, seen in infrared spectra alone; and 3Bg + 4Bu + 2E2u, seen in neither.", "Only a few kinds of bond are examined in naming a mode's motion, so it may also stretch others.", "The magnetic order has less symmetry than the atoms, and the modes are averaged over its domains, so any splitting that it causes is left out.", "The lines are at their harmonic, transverse frequencies. Stability away from Γ wasn't calculated. Intensities are areas, averaged over directions and for a mole of the formula as it's written. A relative one has the largest as 100, and is null where symmetry forbids the line. Brackets give the direction of the field that is absorbed. Only the main shares of the kinetic energy are given.", "The remaining notes are on the crystal's structure and ground state.", "r²SCAN can choose the wrong magnetic order, or give one to a crystal that really has none."], "caution": "The crystal's structure or ground state is in some doubt; see the notes after the results.", "structure": {"cell": {"a": 7.611, "c": 5.277}, "sites": [["Sr", "6h", 0.3649, 0.0777, 0.25], ["Co", "2c", "1/3", "2/3", 0.25], ["N", "6h", 0.1097, 0.6941, 0.25]], "relaxed_in": "r²SCAN", "starting_structure": "a calculated one from the Materials Project"}, "values": {"infrared_active_lines": 6, "strongest_line_cm-1": 605, "its_intensity_km_per_mol": 1915, "total_intensity_km_per_mol": 5209, "highest_polar_longitudinal_frequency_cm-1": 655, "lines": [{"frequency_cm-1": 100, "symmetry": "Bu", "relative_intensity": null, "raman_active": false, "kinetic_energy": "Sr 98%"}, {"frequency_cm-1": 102, "symmetry": "E2g", "relative_intensity": null, "raman_active": true, "kinetic_energy": "Sr 97%"}, {"frequency_cm-1": 121, "symmetry": "E1g", "relative_intensity": null, "raman_active": true, "kinetic_energy": "Sr 97%"}, {"frequency_cm-1": 126, "symmetry": "E2g", "relative_intensity": null, "raman_active": true, "kinetic_energy": "Sr 59%, Co 30%"}, {"frequency_cm-1": 130, "symmetry": "E2u", "relative_intensity": null, "raman_active": false, "kinetic_energy": "Sr 95%"}, {"frequency_cm-1": 130, "symmetry": "Ag", "relative_intensity": null, "raman_active": true, "kinetic_energy": "Sr 98%"}, {"frequency_cm-1": 134, "symmetry": "E1u (⊥ c)", "relative_intensity": 3, "raman_active": false, "kinetic_energy": "Sr 91%"}, {"frequency_cm-1": 141, "symmetry": "Bg", "relative_intensity": null, "raman_active": false, "kinetic_energy": "Co 58%, Sr 39%"}, {"frequency_cm-1": 157, "symmetry": "Ag", "relative_intensity": null, "raman_active": true, "kinetic_energy": "Sr 98%"}, {"frequency_cm-1": 167, "symmetry": "Au (∥ c)", "relative_intensity": 16, "raman_active": false, "kinetic_energy": "Co 71%, Sr 24%", "motion": "shifts CoN₃ groups"}, {"frequency_cm-1": 173, "symmetry": "Bu", "relative_intensity": null, "raman_active": false, "kinetic_energy": "Sr 96%"}, {"frequency_cm-1": 187, "symmetry": "Bg", "relative_intensity": null, "raman_active": false, "kinetic_energy": "Sr 61%, Co 36%"}, {"frequency_cm-1": 201, "symmetry": "E2g", "relative_intensity": null, "raman_active": true, "kinetic_energy": "Sr 42%, Co 39%, N 19%"}, {"frequency_cm-1": 202, "symmetry": "E1u (⊥ c)", "relative_intensity": 49, "raman_active": false, "kinetic_energy": "Co 45%, Sr 35%, N 20%", "motion": "shifts CoN₃ groups"}, {"frequency_cm-1": 272, "symmetry": "E2u", "relative_intensity": null, "raman_active": false, "kinetic_energy": "N 95%", "motion": "turns CoN₃ groups"}, {"frequency_cm-1": 284, "symmetry": "E1g", "relative_intensity": null, "raman_active": true, "kinetic_energy": "N 97%", "motion": "turns CoN₃ groups"}, {"frequency_cm-1": 287, "symmetry": "Bu", "relative_intensity": null, "raman_active": false, "kinetic_energy": "N 94%", "motion": "turns CoN₃ groups"}, {"frequency_cm-1": 301, "symmetry": "Au (∥ c)", "relative_intensity": 42, "raman_active": false, "kinetic_energy": "N 83%", "motion": "bends CoN₃ groups"}, {"frequency_cm-1": 308, "symmetry": "Ag", "relative_intensity": null, "raman_active": true, "kinetic_energy": "N 96%", "motion": "turns CoN₃ groups"}, {"frequency_cm-1": 347, "symmetry": "Bg", "relative_intensity": null, "raman_active": false, "kinetic_energy": "N 93%", "motion": "bends CoN₃ groups"}, {"frequency_cm-1": 373, "symmetry": "E1u (⊥ c)", "relative_intensity": 62, "raman_active": false, "kinetic_energy": "N 90%", "motion": "bends CoN₃ groups"}, {"frequency_cm-1": 388, "symmetry": "E2g", "relative_intensity": null, "raman_active": true, "kinetic_energy": "N 94%", "motion": "bends CoN₃ groups"}, {"frequency_cm-1": 590, "symmetry": "E2g", "relative_intensity": null, "raman_active": true, "kinetic_energy": "N 74%, Co 25%", "motion": "stretches Co–N antisymmetrically"}, {"frequency_cm-1": 593, "symmetry": "Bu", "relative_intensity": null, "raman_active": false, "kinetic_energy": "N 100%", "motion": "stretches Co–N symmetrically"}, {"frequency_cm-1": 595, "symmetry": "Ag", "relative_intensity": null, "raman_active": true, "kinetic_energy": "N 100%", "motion": "stretches Co–N symmetrically"}, {"frequency_cm-1": 605, "symmetry": "E1u (⊥ c)", "relative_intensity": 100, "raman_active": false, "kinetic_energy": "N 77%, Co 23%", "motion": "stretches Co–N antisymmetrically"}]}, "ground_state": {"method": "r²SCAN", "program": "dft", "energy_above_hull_meV_per_atom": 0, "magnetic_order": "antiferromagnetic", "kind_of_order_is_decided_in_this_method": false}, "notes_on_the_results": {"notes": ["In r²SCAN the gap is under 0.3 eV, so the crystal was relaxed again in r²SCAN+U, with a U of 2.3 eV on Co. These results are for that crystal, and the structure that is given is the one from which it began. The new cell is 0.3% larger, and its gap on the k-mesh is 0.58 eV. In our tests HSE06's electronic permittivity was 5% below the measured one in MnO, and 7 to 25% below PBEsol+U's in four oxides.", "The Born charges, as means over directions and each element's atoms, are 2.33 for Sr, 0.76 for Co and −2.59 for N. A line's dipole needn't follow from the mean Born charges, since their principal values run from 1.32 to 3.24 for Sr, from −1.08 to 1.69 for Co and from −3.55 to −2.08 for N.", "The remaining notes are on the crystal's structure and ground state.", "The magnetic order is undecided, since the states that were compared may fill their orbitals differently.", "Calculated moments can open a gap as narrow as this crystal's in one that is really a metal, as r²SCAN's do in TaSe₂, though a real gap may also be wider."]}, "run_times": {"this_property": ["r²SCAN+U single point, 4 runs (28 atoms, spin-polarised): from 13 s (24 k-points) to 46 s (96 k-points) on 16 vCPUs (AMD EPYC), summing to 1.9 min.", "r²SCAN+U search for the lowest filling of the orbitals (28 atoms, 6 k-points, spin-polarised, light settings): 22 s on 4 vCPUs (AMD EPYC).", "r²SCAN+U relaxation (28 atoms, 40 k-points, spin-polarised, 5 steps): 32 s on 16 vCPUs (AMD EPYC).", "r²SCAN+U single point with band energies, 2 runs (28 atoms, 80 k-points, spin-polarised): 43 s (bands at 37 k-points) and 95 s (bands at 100 k-points) on 16 vCPUs (AMD EPYC).", "r²SCAN+U finite-difference Γ-point phonons with their ground state (28 atoms, 80 k-points, spin-polarised): 20 min on 16 vCPUs (AMD EPYC).", "r²SCAN+U single point with Berry-phase polarisation, 29 runs (28 atoms, 105 k-points, spin-polarised): 28 s to 2.4 min each on 16 vCPUs (AMD EPYC), summing to 43 min.", "HSE06 single point (28 atoms, 18 k-points, spin-polarised): 12 min on 16 vCPUs (AMD EPYC).", "HSE06 DFPT permittivity and Born charges with their ground state (28 atoms, 18 k-points, further k-points of its own for the field's response, spin-polarised): 35 min on 32 vCPUs (AMD EPYC).", "Together these used 40 vCPU-hours."]}}